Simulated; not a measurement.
{"formula": "Ag2CdSiSe4", "space_group": "I-42m", "property": "Bader charges", "method": {"name": "r²SCAN+rVV10, with Bader's analysis of the density", "program": "our DFT code", "known_error": "In our tests on over 100 crystals, our DFT code's and VASP's mean charges of an element differed by 0.01 e in the median, and by about 0.3 e at most, in perchlorates, where our DFT code's match a calculation with all the electrons."}, "notes": ["A Bader charge is not an oxidation state: in a salt it's usually smaller, and in an alloy it also counts how the atoms share the space.", "Our own script averages the atoms' charges, and gives any maximum of the density on a bond between two like atoms of a non-metal or metalloid to those atoms.", "The remaining notes are on the crystal's structure and ground state.", "Another structure of this formula, one from our own calculations in space group I-4, lies 12 meV per atom below the crystal.", "r²SCAN+rVV10 puts Cu's and Ag's filled d levels too high, so such a compound's gap is typically 0.6 to 1.1 eV too narrow, and can close."], "values": {"mean_charges_e": {"Ag": 0.33, "Cd": 0.84, "Si": 2.19, "Se": -0.92}, "mean_basin_volumes_Å3": {"Ag": 23.3, "Cd": 22.1, "Si": 8.9, "Se": 31.2}}, "structure": {"cell": {"a": 5.805, "c": 12.01}, "sites": [["Ag", "4d", 0, 0.5, 0.25], ["Cd", "2a", 0, 0, 0], ["Si", "2b", 0, 0, 0.5], ["Se", "8i", 0.2217, 0.2217, 0.3846]], "relaxed_in": "r²SCAN+rVV10", "starting_structure": "a calculated one, made by putting other elements into a structure from the Materials Project or the Crystallography Open Database and relaxing it with the learned potential PET-OMat"}, "ground_state": {"method": "r²SCAN+rVV10", "program": "our DFT code", "energy_above_hull_meV_per_atom": 30, "magnetic_order": "none"}, "run_times": {"this_property": ["Our DFT code, r²SCAN+rVV10 single point with Bader charges (8 atoms, 200 k-points): 24 s on 4 vCPUs (AMD EPYC)."]}}